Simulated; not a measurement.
{"material": "amorphous SiO₂/largely crystalline HfO₂ with an oxide layer of 50% Po and 50% Ti", "family": "dipole layers between amorphous silica and largely crystalline hafnia", "design": {"dopant": "Po", "codopant": "Ti", "share": 50}, "added_cations_1e14_per_cm2": {"Po": 3.63, "Ti": 3.63}, "method": "Learned potentials made this structure. NEP89 quenched the two films, and PET-MAD relaxed them, and then, with every mass set to 25 u, melted the middle of the stack at 5000 K, held it at 3200 K for 4.5 ps, cooled it to 1400 K in 9 ps and then to 100 K, and relaxed it. r²SCAN at 500 eV (PAW, Γ point, dipole correction) then relaxed it for up to 12 steps, towards 0.12 eV/Å. Atoms tagged 0 stayed where the potentials put them, and those tagged 2 moved as one body. The undoped stacks' and crystalline oxides' values were calculated beforehand in the DFT code, with the same PAW files. A threshold shift is the vacuum step of a blank, which is the same stack with a layer of HfO₂, less this stack's.", "check_against_measurements": "This method missed its check: for six elements, differences between mean shifts were 0.32 V off, where 0.25 was allowed and predicting no change gives 0.44. That supports a large change's direction, and not its size. The other quantities are unchecked. No measured shift was compared for Po. Measured with Ti alone, in other stacks: about +0.25 V for 1 nm of its oxide (Maeng et al., Applied Physics Letters 96, 082905, 2010).", "limits": "There is no silicon channel, gate metal or fixed charge, and the layer was put at the interface by hand. The potentials have no explicit long-range electrostatics. PET-MAD's energies favour large dipoles more than r²SCAN's do, so it probably exaggerates differences between layers. The slab's free faces can set its gap. The melt's height is fixed by an assumed volume for each oxide, which the added thickness mostly repeats.", "note": "This is one small glass. Its step scatters from glass to glass by 0.6 to 1.2 V, depending on the layer, so only the mean of many is a prediction. A state's shares are as the DFT code divides it among the atoms, and another division would give other shares.", "zero_of_the_shifts": "The blank only adds HfO₂ to HfO₂, which should shift nothing, yet its vacuum step lies 0.26 ± 0.05 V from that of the stack with no layer, for an unknown cause. So the zero of these shifts is unsure by about that much, and those from the blank were mostly more negative than the measured ones.", "threshold_shift_of_all_cells_V": {"mean": -0.823, "standard_error": 0.069, "cells": 125, "mean_from_the_stack_with_no_layer": -0.55}, "r2SCAN": {"vacuum_step_hafnia_less_silica_eV": -0.861, "slab_gap_eV": 2.991, "highest_filled_state_shares": {"O": 0.94, "Si": 0.0, "Hf": 0.05, "Ti": 0.0, "Po": 0.0}, "lowest_empty_state_shares": {"O": 0.33, "Si": 0.01, "Hf": 0.09, "Ti": 0.37, "Po": 0.2}, "threshold_shift_V": -0.659, "largest_force_left_eV_per_angstrom": 0.607, "dopants": {"Po": {"effective_coordination_number": 3.74, "oxygen_bond_angstrom": 2.109, "share_of_its_oxygens_on_Si": 0.27, "share_of_its_oxygens_on_Hf": 0.67}, "Ti": {"effective_coordination_number": 4.23, "oxygen_bond_angstrom": 1.871, "share_of_its_oxygens_on_Si": 0.21, "share_of_its_oxygens_on_Hf": 0.74}}, "Si_O_Si_bridges": 44, "oxygens_on_one_Si": 8, "O_O_bonds": 0}, "structure_from_the_learned_potentials": {"cell_angstrom": [10.5, 10.5, 29.0], "elements": "O Si O Si O O O Si O O Si Si O O Si Si O Si O Si O O O O O O Si O O Si Si O Si O O O O O O O O O Si O Si Si Si Si O O O O O O O O Si Si O O O O Si Si O O Si O O O O Si O O Hf O Hf O O O O O O O Hf Hf O Hf O O O O O O O O O O O Hf O Hf O O O Hf Hf O Hf O Hf O O O O Hf O O O O O Hf Hf Hf O Hf O Hf O O O O O Hf Hf O Hf Hf Hf O Hf O Hf O O O O O O Ti Po O O O O Ti Ti O O O Ti O O Po O Po Po O", "tags": "100110101110011100010110001110011100100000011001011110001000101100111110121121111111111222122111222222212111222122212121222111112221211222211122111111111111111111111111", "positions_angstrom": [[5.84, 1.364, 12.148], [8.084, 5.656, 6.474], [2.458, 1.23, 7.67], [1.058, 1.532, 11.842], [4.063, 6.285, 9.853], [4.621, 7.228, 5.379], [2.594, 3.205, 9.664], [8.967, 0.831, 7.058], [3.684, 7.496, 12.364], [6.137, 7.78, 10.276], [3.161, 3.611, 11.124], [7.81, 8.662, 6.675], [7.625, 8.585, 8.308], [5.224, 8.479, 15.798], [3.133, 6.568, 11.184], [6.538, 9.111, 9.432], [8.011, 5.58, 8.102], [2.859, 3.557, 5.641], [8.404, 7.239, 6.147], [9.745, 4.89, 14.089], [5.014, 1.647, 7.116], [10.276, 9.291, 18.7], [2.361, 2.547, 12.05], [6.356, 9.006, 6.043], [0.539, 3.223, 7.838], [4.599, 8.04, 7.842], [6.079, 2.566, 11.084], [9.512, 4.214, 9.944], [6.254, 6.004, 12.319], [5.016, 5.669, 5.793], [3.93, 6.607, 8.268], [6.934, 10.076, 10.694], [1.233, 7.389, 9.095], [2.762, 5.059, 11.699], [9.648, 1.973, 6.109], [4.716, 5.544, 7.37], [1.102, 0.751, 10.388], [10.43, 6.488, 8.826], [6.643, 5.344, 5.709], [5.637, 10.237, 8.632], [2.336, 6.854, 8.026], [2.965, 3.714, 7.252], [6.07, 1.26, 8.263], [7.546, 3.185, 11.425], [7.089, 6.992, 11.365], [10.417, 3.417, 6.319], [4.815, 8.59, 6.313], [9.002, 9.275, 12.256], [9.85, 0.458, 8.352], [9.67, 9.595, 10.798], [5.542, 9.487, 13.17], [1.364, 0.61, 13.127], [1.748, 7.197, 10.613], [3.967, 4.629, 5.046], [7.546, 1.38, 7.616], [0.984, 8.976, 8.918], [6.527, 10.38, 12.256], [3.644, 0.997, 6.528], [3.87, 9.921, 6.098], [9.304, 4.615, 6.089], [4.78, 3.514, 11.343], [1.226, 3.705, 5.337], [9.095, 5.67, 9.312], [9.146, 3.588, 11.394], [8.76, 9.914, 6.27], [3.258, 1.998, 5.281], [0.125, 10.198, 9.592], [7.93, 8.054, 12.254], [5.999, 2.225, 9.529], [8.275, 6.334, 10.502], [0.088, 6.235, 14.46], [2.073, 2.758, 8.204], [8.092, 5.164, 19.258], [3.264, 9.123, 22.132], [10.268, 7.203, 19.34], [8.515, 7.724, 20.254], [1.512, 8.009, 22.418], [4.57, 3.602, 14.792], [8.779, 2.567, 20.302], [3.721, 7.779, 17.958], [9.299, 4.726, 12.542], [6.931, 2.527, 15.521], [4.974, 2.237, 20.399], [9.539, 6.639, 17.575], [0.458, 10.414, 17.276], [3.038, 1.184, 19.782], [6.402, 9.908, 17.556], [10.263, 0.096, 23.521], [8.511, 4.194, 23.947], [5.01, 4.193, 23.954], [6.648, 2.037, 18.04], [8.514, 1.388, 23.896], [1.514, 9.448, 23.945], [5.12, 7.704, 20.318], [8.872, 0.45, 16.364], [1.409, 0.201, 20.229], [10.262, 9.123, 22.132], [8.511, 9.445, 23.947], [5.012, 6.636, 23.897], [3.264, 5.343, 23.523], [10.259, 1.346, 21.936], [3.264, 0.092, 23.524], [1.509, 6.637, 23.89], [0.533, 5.218, 19.409], [1.508, 1.389, 23.893], [9.656, 3.785, 19.001], [9.918, 0.6, 20.04], [1.726, 2.857, 20.164], [6.762, 0.094, 23.523], [3.265, 3.874, 22.132], [8.511, 2.758, 22.421], [8.064, 10.447, 20.036], [6.758, 3.874, 22.133], [3.264, 1.346, 21.941], [5.013, 9.444, 23.95], [7.869, 5.704, 16.912], [6.757, 6.597, 21.941], [1.625, 7.711, 20.161], [6.76, 9.125, 22.131], [3.631, 5.515, 19.434], [10.262, 6.596, 21.937], [8.511, 8.009, 22.421], [6.761, 5.342, 23.525], [2.364, 4.145, 18.726], [0.577, 8.916, 15.987], [4.999, 2.943, 16.767], [2.411, 0.028, 17.716], [4.757, 6.372, 16.703], [1.515, 4.195, 23.947], [3.264, 6.597, 21.939], [5.016, 1.387, 23.899], [4.595, 0.87, 16.002], [8.514, 6.634, 23.891], [6.916, 6.681, 19.823], [4.268, 9.738, 17.319], [10.263, 3.872, 22.132], [5.012, 8.006, 22.422], [1.514, 2.758, 22.419], [10.263, 5.343, 23.52], [10.154, 1.654, 18.305], [6.373, 0.92, 19.718], [3.544, 2.526, 18.219], [5.011, 2.756, 22.424], [6.761, 1.348, 21.939], [8.289, 8.005, 15.632], [3.58, 6.764, 15.039], [4.633, 10.397, 19.256], [3.522, 4.706, 16.938], [6.186, 6.112, 15.2], [8.048, 2.098, 16.803], [3.322, 0.976, 14.114], [8.06, 10.497, 12.871], [8.76, 3.783, 17.196], [8.35, 5.036, 14.92], [10.064, 8.877, 13.396], [10.041, 7.956, 14.953], [3.397, 7.21, 19.791], [2.222, 2.081, 15.484], [6.028, 4.616, 17.205], [10.148, 2.366, 11.76], [4.14, 8.163, 14.06], [6.507, 6.964, 17.877], [1.056, 3.986, 17.171], [1.979, 4.134, 15.358], [0.098, 3.603, 14.523], [7.077, 9.694, 15.658], [6.347, 4.54, 13.948], [3.035, 9.514, 14.653]]}, "structure_after_r2SCAN": {"cell_angstrom": [10.5, 10.5, 29.0], "elements": "O Si O Si O O O Si O O Si Si O O Si Si O Si O Si O O O O O O Si O O Si Si O Si O O O O O O O O O Si O Si Si Si Si O O O O O O O O Si Si O O O O Si Si O O Si O O O O Si O O Hf O Hf O O O O O O O Hf Hf O Hf O O O O O O O O O O O Hf O Hf O O O Hf Hf O Hf O Hf O O O O Hf O O O O O Hf Hf Hf O Hf O Hf O O O O O Hf Hf O Hf Hf Hf O Hf O Hf O O O O O O Ti Po O O O O Ti Ti O O O Ti O O Po O Po Po O", "tags": "100110101110011100010110001110011100100000011001011110001000101100111110121121111111111222122111222222212111222122212121222111112221211222211122111111111111111111111111", "positions_angstrom": [[5.929, 1.387, 12.107], [8.084, 5.656, 6.474], [2.458, 1.23, 7.67], [1.004, 1.533, 11.788], [4.063, 6.257, 9.839], [4.621, 7.228, 5.379], [2.584, 3.227, 9.659], [8.967, 0.831, 7.058], [3.76, 7.528, 12.297], [6.085, 7.836, 10.219], [3.126, 3.639, 11.123], [7.81, 8.662, 6.675], [7.625, 8.585, 8.308], [5.331, 8.678, 15.65], [3.149, 6.585, 11.165], [6.56, 9.145, 9.411], [8.011, 5.58, 8.102], [2.859, 3.557, 5.641], [8.404, 7.239, 6.147], [9.717, 4.984, 14.01], [5.014, 1.647, 7.116], [10.48, 9.596, 18.334], [2.242, 2.628, 12.038], [6.356, 9.006, 6.043], [0.539, 3.223, 7.838], [4.599, 8.04, 7.842], [6.073, 2.6, 11.055], [9.496, 4.224, 9.908], [6.227, 5.863, 11.956], [5.016, 5.669, 5.793], [3.93, 6.607, 8.268], [7.033, 10.116, 10.63], [1.234, 7.389, 9.093], [2.77, 5.088, 11.718], [9.648, 1.973, 6.109], [4.716, 5.544, 7.37], [1.076, 0.799, 10.32], [10.43, 6.488, 8.826], [6.643, 5.344, 5.709], [5.637, 10.237, 8.632], [2.336, 6.854, 8.026], [2.965, 3.714, 7.252], [6.07, 1.26, 8.263], [7.526, 3.248, 11.372], [7.066, 7.017, 11.239], [10.417, 3.417, 6.319], [4.815, 8.59, 6.313], [9.027, 9.168, 12.269], [9.85, 0.458, 8.352], [9.72, 9.54, 10.82], [5.579, 9.572, 13.083], [1.388, 0.554, 12.998], [1.756, 7.205, 10.61], [3.967, 4.629, 5.046], [7.546, 1.38, 7.616], [0.984, 8.976, 8.918], [6.615, 10.404, 12.19], [3.644, 0.997, 6.528], [3.87, 9.921, 6.098], [9.304, 4.615, 6.089], [4.73, 3.472, 11.35], [1.226, 3.705, 5.337], [9.102, 5.687, 9.294], [9.127, 3.599, 11.354], [8.76, 9.914, 6.27], [3.258, 1.998, 5.281], [0.116, 10.185, 9.59], [7.822, 8.059, 12.22], [5.971, 2.248, 9.505], [8.334, 6.456, 10.442], [0.292, 6.151, 14.383], [2.073, 2.758, 8.204], [8.477, 5.669, 18.825], [3.454, 9.486, 21.753], [10.488, 7.491, 18.973], [8.718, 8.099, 19.863], [1.701, 8.372, 22.039], [4.549, 3.607, 14.443], [9.019, 2.93, 19.902], [3.804, 8.08, 17.682], [9.317, 4.761, 12.462], [7.105, 2.617, 15.144], [5.181, 2.606, 20.017], [9.975, 6.953, 17.024], [0.645, 10.718, 16.88], [3.17, 1.44, 19.448], [6.532, 10.131, 17.342], [10.452, 0.459, 23.142], [8.701, 4.556, 23.568], [5.2, 4.556, 23.575], [6.764, 2.328, 17.662], [8.703, 1.75, 23.516], [1.704, 9.81, 23.565], [5.313, 8.07, 19.951], [8.989, 0.629, 16.099], [1.593, 0.461, 19.984], [10.451, 9.486, 21.752], [8.7, 9.808, 23.567], [5.201, 6.999, 23.518], [3.453, 5.706, 23.144], [10.449, 1.709, 21.557], [3.454, 0.455, 23.144], [1.698, 7.0, 23.51], [0.826, 5.563, 19.017], [1.698, 1.752, 23.514], [10.032, 3.992, 18.598], [10.109, 0.876, 19.7], [1.844, 3.165, 19.766], [6.952, 0.457, 23.144], [3.454, 4.236, 21.753], [8.7, 3.121, 22.042], [8.242, 10.793, 19.688], [6.948, 4.237, 21.754], [3.453, 1.709, 21.562], [5.202, 9.807, 23.571], [8.072, 5.993, 16.743], [6.946, 6.96, 21.562], [1.803, 8.01, 19.796], [6.949, 9.488, 21.752], [3.995, 5.834, 18.986], [10.451, 6.958, 21.557], [8.7, 8.372, 22.041], [6.95, 5.705, 23.146], [2.651, 4.453, 18.432], [0.738, 9.111, 15.712], [5.139, 3.111, 16.399], [2.554, 0.317, 17.482], [4.787, 6.598, 16.43], [1.704, 4.558, 23.567], [3.453, 6.96, 21.56], [5.205, 1.75, 23.52], [4.709, 1.127, 15.734], [8.703, 6.997, 23.511], [7.114, 7.054, 19.524], [4.384, 9.994, 17.054], [10.453, 4.234, 21.752], [5.202, 8.369, 22.043], [1.703, 3.12, 22.04], [10.452, 5.706, 23.141], [10.386, 1.903, 17.948], [6.525, 1.233, 19.386], [3.728, 2.787, 17.872], [5.201, 3.119, 22.044], [6.95, 1.711, 21.56], [8.316, 8.072, 15.631], [3.32, 7.108, 15.055], [4.77, 10.695, 18.981], [3.598, 4.889, 16.544], [5.732, 6.575, 14.516], [8.213, 2.33, 16.444], [3.338, 1.051, 13.954], [8.139, 10.459, 12.84], [8.896, 4.026, 16.933], [8.307, 5.417, 14.719], [9.998, 8.644, 13.418], [10.216, 7.857, 15.111], [3.599, 7.509, 19.461], [2.075, 2.065, 15.27], [6.226, 4.883, 16.431], [10.075, 2.339, 11.728], [4.199, 8.219, 13.997], [6.563, 7.09, 17.598], [1.184, 4.095, 17.008], [1.893, 4.137, 15.129], [-0.067, 3.635, 14.537], [7.242, 9.8, 15.499], [6.266, 4.787, 13.756], [3.172, 9.7, 14.645]]}, "run_times": ["melt and quench of 2 cells with the learned potential PET-MAD, 64 runs (168 atoms): 2,137 to 4,847 s each on 4 vCPUs (AMD EPYC, Intel Xeon).", "r²SCAN relaxation, 127 runs (168 atoms): 443 to 2,405 s each on 16 vCPUs (AMD EPYC, Intel Xeon).", "HSE06 single point, 4 runs (168 atoms): 873 to 1,854 s each on 16 vCPUs (AMD EPYC, Intel Xeon)."]}